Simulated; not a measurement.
{"formula": "ScRu2Be2", "space_group": "P4/mbm", "property": "magnetic ground state among collinear orders", "method": {"name": "r²SCAN", "program": "dft", "known_error": "On insulators without a U in our tests, it told rightly whether a magnet has a net moment or is an antiferromagnet in 124 of 135, missed measured ordered moments by 0.4 μB on average, and gave an order to 9 of 22 that really have none. Its competing phases and elements may have used any of our builds. Put on one zero, their energies agreed within 0.13 meV per atom in nine of ten, but about one magnetic run in fifty ended in another state."}, "notes": ["The moments are spins alone, and a site's is that within a sphere whose radius is about 0.4 of its atom's shortest bond."], "caution": "Some of these results are doubtful; see the notes after them.", "structure": {"cell": {"a": 6.318, "c": 3.082}, "sites": [["Sc", "2a", 0, 0, 0], ["Ru", "4h", 0.1702, 0.6702, 0.5], ["Be", "4g", 0.384, 0.884, 0]], "relaxed_in": "r²SCAN", "starting_structure": "a calculated one from the Open Quantum Materials Database"}, "values": {"magnetic_order": "antiferromagnetic", "kind_of_order_is_decided_in_this_method": true, "net_moment_μB_per_formula_unit": 0.0, "site_moments_μB": {"Ru": [0.48, -0.48]}, "list_of_orders": [{"order": "the ground state's order (spins opposed in none of the Ru–Ru pairs at 3.04 Å, all at 3.08 Å, all at 4.53 Å and none at 4.69 Å)", "energy_meV_per_magnetic_atom": -5.8}, {"order": "parallel spins", "energy_meV_per_magnetic_atom": 0}, {"order": "spins opposed in none of the Ru–Ru pairs at 3.04 Å, none at 3.08 Å, none at 4.53 Å and 1/3 at 4.69 Å (0.4 μB on only 3/4 of the Ru)", "energy_meV_per_magnetic_atom": 5.9}, {"order": "spins opposed in none of the Ru–Ru pairs at 3.04 Å, none at 3.08 Å and all at 4.69 Å (0.3 μB on only half of the Ru)", "energy_meV_per_magnetic_atom": 15.1}]}, "ground_state": {"method": "r²SCAN", "program": "dft", "energy_above_hull_meV_per_atom": 2}, "notes_on_the_results": {"notes": ["By their coarse meshes of k-points, the list's energies can be several meV off.", "Spins are parallel out to 3.04 Å, and opposed in all of the Ru–Ru pairs at 3.08 Å and in none at 3.32 Å. The spins form alternating (001) layers, 3.1 Å apart.", "This is the lowest state found from 13 collinear starts. The list's distances and energies, per Ru, are from rougher runs with fewer k-points, on the structure relaxed from parallel spins. With the full k-points, and relaxed only where that promised a gain, this state lies 5.8 meV per Ru below parallel spins. Relaxing this order promised next to no gain, so its structure is the one to which the parallel start relaxed. The list leaves out further states, from +21 up.", "Calculated moments can open a gap as narrow as this crystal's in one that is really a metal, as r²SCAN's do in TaSe₂, though a real gap may also be wider.", "The ground state leaves out spin–orbit coupling, which is strong on Ru, and can change or remove the moments, and with them the order and any gap."]}}